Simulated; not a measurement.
{"material": "amorphous Y₀.₆Be₀.₄O₁.₃ on 4H-SiC", "family": "amorphous insulators on GaN and silicon carbide", "design": {"channel": "4H-SiC", "host": "Y", "guest": "Be", "share": 0.4, "nitrogen": 0}, "what": "band alignment of amorphous Y₀.₆Be₀.₄O₁.₃ on 4H-SiC(0001)", "method": "The line-up is the mean of 10 stacks in r²SCAN, and the insulator's edges are the median of 6 vibrating cells in dielectric-dependent PBE0. All were quenched with the learned potential PET-MAD. The channel's edges are HSE06's, with spin–orbit coupling. The code is our DFT code, but for the channel's lattice and spin–orbit shift and the permittivity, which are VASP's. The interfaces are abrupt, with no interlayer. A stack has a gap if r²SCAN gives it over 0.3 eV at its one k-point. The others are averaged in, and the barriers are unsound if they are the majority. The optical permittivity is from r²SCAN in VASP.", "check_against_measurements": {"summary": "Barriers for holes were compared with 18 photoemission values from three groups, mostly of simple oxides on GaN. A change of insulator within one group's values was 0.63 eV off, against 1.03 eV for predicting no change, but among the metal oxides alone it was hardly better than predicting no change. Barriers for electrons failed the same check (1.6 eV off, no better than no change), and oxynitrides, the interface's own dipole and the other properties are unchecked.", "properties": {"barrier for holes": {"bar": "missed, with an error in a change of 0.63 eV, where 0.5 was allowed and predicting no change gives 1.03", "least_change_taken_as_resolved": "0.65 eV"}}, "failed": {"barrier for electrons": "an error in a change of 1.63 eV, against a bar of 0.50 and 1.60 for predicting no change"}}, "known_limit": "Against 12 measured cases on GaN and SiC, ten of this method's conduction edges were within about 0.8 eV, as often high as low. MgO's was about 3 eV too low, and that of an oxide of Al and Ti 1.5 eV too high. So a change in the barrier for electrons between insulators was no better than predicting none.", "caveats": ["By our own rule, a cell is partly crystallised if its cations' strongest Bragg peak is over half a perfect crystal's. Glassy ones have 0.15 to 0.4 of it, and some lie between.", "The hybrid's gaps of these glasses can miss those of real films by about 2 eV either way. Silica's is 9.9 eV against a measured 8.9 (Afanas'ev and Stesmans, 2000), and MgO's barriers on GaN are 2.3 eV for holes and 0.1 for electrons, against a measured 1.2 and 2.8 (Supardan and colleagues, 2019)."], "percent_of_stacks_with_a_gap": 100.0, "channel_gap_ev": 3.137, "values": {"electron_barrier_ev": 0.895, "hole_barrier_ev": 2.314, "insulator_gap_ev": 6.346, "density_g_cm3": 4.478, "optical_permittivity": 3.531}, "standard_errors_of_sampling": {"electron_barrier_ev": 0.151, "hole_barrier_ev": 0.116, "insulator_gap_ev": 0.091, "density_g_cm3": 0.028, "optical_permittivity": 0.011}, "partly_crystallised_but_counted_with_the_rest": {"stacks": "0 of 10", "cells_of_the_glass": "0 of 6"}, "definitions": "The barrier for holes is the channel's valence edge less the insulator's, and that for electrons is the insulator's conduction edge less the channel's. By our own rule, the glass's valence edge passes over one filled level for every 20 anions, which in oxides usually puts it 0.2 to 0.7 eV under the highest, and with nitrogen can put it further. Its conduction edge passes over up to as many empty levels that are spread over fewer than ten atoms.", "run_times": ["r²SCAN and HSE06 on the channel's crystal in our DFT code (8 atoms): 8 s on 16 vCPUs (Intel Xeon).", "melt, quench and vibrations of the glass with PET-MAD, 6 runs (115 atoms): 3,031 to 3,134 s each on 4 vCPUs (AMD EPYC).", "r²SCAN relaxation of the glass in our DFT code, 6 runs (115 atoms): 94 to 575 s each on 16 vCPUs (AMD EPYC, Intel Xeon).", "levels of the glass in our DFT code, once with HSE06 and twice with dielectric-dependent PBE0, 6 runs (115 atoms): 187 to 398 s each on 16 vCPUs (AMD EPYC, Intel Xeon).", "melt and quench of the insulator on the channel with PET-MAD, 10 runs (288 atoms): 1,292 to 1,453 s each on 16 vCPUs (AMD EPYC).", "r²SCAN relaxation of the stack in our DFT code, 10 runs (384 atoms): 133 to 909 s each on 16 vCPUs (AMD EPYC, Intel Xeon)."]}